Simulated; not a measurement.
{"formula": "Cs2Cu2US4", "space_group": "C2/m", "property": "band gap", "method": {"name": "HSE06, without phonons or spin–orbit coupling", "program": "dft", "known_error": "We have no test on such magnets, and in our tests on four magnetic dioxides of actinides HSE06 missed the measured gap by 0.3 eV on average."}, "notes": ["Whether the gap is direct is judged in the zone of the magnetic cell, which is twice as large as the crystal's primitive cell and folds its bands.", "Spin–orbit coupling, which is left out, splits a partly filled f shell, and may change this gap markedly.", "The remaining notes are on the crystal's structure and ground state.", "A partly filled 5f shell has several states in r²SCAN, and a calculation can end in one that is up to 0.1 eV per atom above the lowest, with another gap and another ranking of the magnetic orders.", "The ground state's moments on uranium are the spins alone, without the orbital moments that spin–orbit coupling brings. The real moments on uranium, and their order, may be quite different, or they may vanish.", "r²SCAN puts the filled 5f levels of uranium too high and the empty ones too low, so the real gap may be much wider than r²SCAN's.", "r²SCAN+rVV10 can choose the wrong magnetic order, or give one to a crystal that really has none."], "caution": "The crystal's structure or ground state is in some doubt; see the notes after the results.", "structure": {"cell": {"a": 14.463, "b": 4.004, "c": 8.055, "beta": 108.22}, "sites": [["Cs", "4i", 0.1404, 0, 0.5599], ["Cu", "4i", 0.3214, 0, 0.0186], ["U", "2a", 0, 0, 0], ["S", "4i", 0.1946, 0, 0.1484], ["S", "4i", 0.4767, 0, 0.2178]], "relaxed_in": "r²SCAN+rVV10", "starting_structure": "a calculated one from the Alexandria database"}, "values": {"band_gap_eV": 1.97, "gap_type": "direct", "least_direct_gap_eV": 1.97, "band_gap_with_spin_orbit_eV": null}, "ground_state": {"method": "r²SCAN+rVV10", "program": "dft", "energy_above_hull_meV_per_atom": 0, "band_gap_eV": 0.54, "band_gap_with_spin_orbit_eV": 0.38, "magnetic_order": "antiferromagnetic", "kind_of_order_is_decided_in_this_method": false}, "notes_on_the_results": {"notes": ["HSE06 with spin–orbit coupling isn't set up here for magnets. The change that the coupling makes in r²SCAN+rVV10 would leave a gap of 1.81 eV, but what it does to this partly filled shell there needn't hold in HSE06.", "The remaining notes are on the crystal's structure and ground state.", "The magnetic order is undecided, since the lowest states are too close to rank with confidence.", "The gap depends on the order: in r²SCAN+rVV10 and on the same k-points, another state, with a net moment of 2.0 μB per formula unit, has a gap that is 0.08 eV narrower."]}, "run_times": {"this_property": ["HSE06 single point with band energies, 2 runs (18 atoms, 18 k-points, bands at 7 k-points, spin-polarised): 7.0 min to 1.9 h each on 16 vCPUs.", "PBEsol+U single point, 2 runs (18 atoms, 6 k-points, spin-polarised): 26 s to 3.3 min each on 4 vCPUs (Intel Xeon).", "PBEsol+U search for the lowest filling of the orbitals (18 atoms, 6 k-points, spin-polarised, light settings): 5.1 min on 4 vCPUs (Intel Xeon).", "Together these used 32 vCPU-hours."]}}